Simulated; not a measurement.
{"formula": "C11H19NO4", "space_group": "P1", "property": "relaxed structure and formation energy", "method": {"name": "r²SCAN+rVV10", "program": "dft", "known_error": "On molecular and organic crystals with hydrogen in our tests, none with a Hubbard U, it put 14 formation energies 0.1 eV per atom below their measured enthalpies, and made volumes 5% too small, on average. Its competing phases and elements may have used any of our builds. Put on one zero, their energies agreed within 0.13 meV per atom in nine of ten, but about one magnetic run in fifty ended in another state."}, "notes": ["The hull is built from a list of measured and predicted phases of these elements, in the same method. Most of those were relaxed by a learned potential and then loosely by DFT, which in a few left the potential's cell as it was.", "The formation energy leaves out zero-point energy, which matters with so much hydrogen.", "The cohesive energy is relative to free atoms, and not to free molecules.", "An organic compound can lie far above the hull and still keep, since its bonds change only over high barriers.", "The groups are judged by their atoms' distances, and leave out bonds to metals.", "A label such as C1 counts that element's sites, in the structure's order.", "The formation energy is relative to graphite, H₂ molecules, O₂ molecules and N₂ molecules.", "Our list of phases has no other structure of this formula, so none was compared.", "In a crystal of molecules, the gap in r²SCAN+rVV10 was typically 35 to 45% narrower than by G₀W₀ in our tests."], "values": {"formation_energy_eV_per_atom": -0.371, "energy_above_hull_meV_per_atom": 112, "cohesive_energy_eV_per_atom": 4.53, "band_gap_eV": 5.03, "gap_is_direct": false, "least_direct_gap_eV": 5.12, "density_g_per_cm3": 1.33, "volume_Å3_per_atom": 8.17, "magnetic_order": "none", "covalent_groups_of_non_metals_per_formula_unit": {"C11H19NO4": 1}, "dimensions_of_bonding": 0, "is_polar": true, "nearest_neighbours_Å": {"H–O": 0.99, "C–H": 1.09, "C–O": 1.22, "C–N": 1.35}, "neighbours": {"C1": "1 H at 1.09 Å, 1 N at 1.47 Å and 2 C at 1.53 Å", "C2, C4 and C11": "2 H at 1.09 Å (108° apart) and 2 C at 1.50 to 1.53 Å (C–C–C 102 to 109°)", "C3": "2 O at 1.22 and 1.33 Å (123° apart) and 1 C at 1.50 Å", "C5, C7 and C8": "3 H at 1.09 Å and 1 C at 1.52 Å", "C6": "1 O at 1.48 Å and 3 C at 1.52 Å", "C9": "2 O at 1.23 and 1.34 Å and 1 N at 1.35 Å", "C10": "2 H at 1.09 and 1.10 Å (108° apart), 1 N at 1.46 Å and 1 C at 1.52 Å (N–C–C 103°)", "H1, H2, H3, H4, H5, H6, H7, H9, H10, H11, H12, H13, H14, H15, H16, H17, H18 and H19": "1 C at 1.09 to 1.10 Å", "H8": "1 O at 0.99 Å, facing 1 O at 1.65 Å (O–H···O 168°)", "O1": "1 H at 0.99 Å and 1 C at 1.33 Å", "O2 and O3": "1 C at 1.22 to 1.23 Å", "O4": "2 C at 1.34 and 1.48 Å (122° apart)", "N": "3 C (1 at 1.35, 1 at 1.46 and 1 at 1.47 Å)"}, "lowest_mixture_of_other_formulas": [{"formula": "CH4", "space_group": "I-43m", "share_of_atoms": 0.286, "formation_energy_eV_per_atom": -0.258, "structure_is_from": "the Materials Project"}, {"formula": "H2O", "space_group": "R-3", "share_of_atoms": 0.257, "formation_energy_eV_per_atom": -1.067, "structure_is_from": "the Materials Project"}, {"formula": "C", "share_of_atoms": 0.257}, {"formula": "NH3·H2O", "space_group": "Pbca", "share_of_atoms": 0.2, "formation_energy_eV_per_atom": -0.675}], "energy_above_that_mixture_meV_per_atom": 112}, "measured": ["Measured at an unlisted temperature: a = 5.989 Å, b = 6.651 Å, c = 8.661 Å, α = 70.75°, β = 77.42° and γ = 86.98° (Sengupta et al., Organic & biomolecular chemistry, 2006; COD 7150420). The relaxed volume is 10.0% smaller. In the measured cell, the relaxed fractional coordinates put every atom but H within 0.24 Å of its measured place, and every H within 0.43 Å. A measured place of H is often rough, above all where it was found with X-rays, which hardly see H and put it too near the atom that it is bonded to. One C atom's 2 nearest O in the measured crystal lie at a mean of 1.22 Å, and in the relaxed one the same atoms lie at a mean of 1.28 Å. Either the calculation or the measurement may be at fault, since published coordinates are often much less sure than the cell.", "Measured: volume 9.08 Å³/atom (293 K, diffraction)."], "structure": {"cell": {"a": 5.721, "b": 6.582, "c": 8.276, "alpha": 70.68, "beta": 76.67, "gamma": 84.23}, "sites": [["C", "1a", 0, 0, 0], ["C", "1a", 0.0357, 0.0857, 0.6896], ["C", "1a", 0.0961, 0.2884, 0.1036], ["C", "1a", 0.1862, 0.053, 0.8271], ["C", "1a", 0.248, 0.6389, 0.4091], ["C", "1a", 0.5156, 0.6085, 0.4057], ["C", "1a", 0.6037, 0.3791, 0.4193], ["C", "1a", 0.5743, 0.6797, 0.5484], ["C", "1a", 0.6574, 0.7547, 0.0862], ["C", "1a", 0.8566, 0.9057, 0.779], ["C", "1a", 0.9024, 0.2009, 0.0512], ["H", "1a", 0.0726, 0.8872, 0.1077], ["H", "1a", 0.1386, 0.0786, 0.563], ["H", "1a", 0.153, 0.5543, 0.5419], ["H", "1a", 0.1952, 0.5706, 0.32], ["H", "1a", 0.2902, 0.1927, 0.8077], ["H", "1a", 0.1951, 0.8093, 0.3772], ["H", "1a", 0.3101, 0.9152, 0.8283], ["H", "1a", 0.2926, 0.5333, 0.0374], ["H", "1a", 0.5326, 0.2733, 0.5511], ["H", "1a", 0.4807, 0.5818, 0.6774], ["H", "1a", 0.5408, 0.3239, 0.3268], ["H", "1a", 0.5173, 0.8479, 0.5298], ["H", "1a", 0.6902, 0.9374, 0.7314], ["H", "1a", 0.7995, 0.367, 0.3966], ["H", "1a", 0.767, 0.6657, 0.5434], ["H", "1a", 0.7526, 0.1541, 0.1635], ["H", "1a", 0.8372, 0.3234, 0.9444], ["H", "1a", 0.9345, 0.7516, 0.7656], ["H", "1a", 0.9398, 0.2415, 0.6674], ["O", "1a", 0.1563, 0.4884, 0.0024], ["O", "1a", 0.1935, 0.1863, 0.2231], ["O", "1a", 0.534, 0.6383, 0.0511], ["O", "1a", 0.6568, 0.7591, 0.2465], ["N", "1a", 0.8118, 0.8964, 0.9627]], "relaxed_in": "r²SCAN+rVV10", "before_relaxation": {"source": "a measured one from the Crystallography Open Database", "space_group": "P1", "cell": {"a": 5.989, "b": 6.651, "c": 8.661, "alpha": 70.75, "beta": 77.42, "gamma": 86.98}, "sites": [["C", "1a", 0, 0, 0], ["C", "1a", 0.0204, 0.0675, 0.7062], ["C", "1a", 0.1139, 0.2863, 0.0972], ["C", "1a", 0.1651, 0.0493, 0.8294], ["C", "1a", 0.2832, 0.6527, 0.4101], ["C", "1a", 0.5366, 0.6124, 0.4027], ["C", "1a", 0.5909, 0.3829, 0.4165], ["C", "1a", 0.6134, 0.6784, 0.5332], ["C", "1a", 0.6554, 0.7582, 0.0954], ["C", "1a", 0.8302, 0.9027, 0.8006], ["C", "1a", 0.9208, 0.1966, 0.0506], ["H", "1a", 0.0698, 0.8995, 0.0866], ["H", "1a", 0.1075, 0.0367, 0.6085], ["H", "1a", 0.1975, 0.5734, 0.5191], ["H", "1a", 0.2361, 0.6082, 0.327], ["H", "1a", 0.2491, 0.1816, 0.8022], ["H", "1a", 0.2556, 0.8019, 0.3888], ["H", "1a", 0.2737, 0.9357, 0.8298], ["H", "1a", 0.2794, 0.515, 0.0364], ["H", "1a", 0.5166, 0.2909, 0.5249], ["H", "1a", 0.5282, 0.5984, 0.6422], ["H", "1a", 0.5371, 0.3479, 0.3316], ["H", "1a", 0.5875, 0.8276, 0.5134], ["H", "1a", 0.6892, 0.9469, 0.7624], ["H", "1a", 0.7534, 0.3643, 0.4017], ["H", "1a", 0.7735, 0.6513, 0.5275], ["H", "1a", 0.7916, 0.1579, 0.1451], ["H", "1a", 0.8715, 0.3041, 0.9583], ["H", "1a", 0.8722, 0.7654, 0.7876], ["H", "1a", 0.9589, 0.2093, 0.6708], ["O", "1a", 0.1771, 0.4743, 0.0037], ["O", "1a", 0.1865, 0.1992, 0.2166], ["O", "1a", 0.5223, 0.6495, 0.0687], ["O", "1a", 0.6762, 0.7554, 0.2479], ["N", "1a", 0.8072, 0.8942, 0.9741]]}}, "notes_on_the_results": {"notes": ["DFT reaches this structure both by itself and after a learned potential has taken the relaxation's first steps. No distortion of lower symmetry was looked for, except any that an order of spins or orbitals brings, so the crystal may be unstable against one.", "Its volume ends 10% smaller than in the measured structure from which it began. The calculation leaves out thermal and zero-point expansion.", "The strongest bonds, judged by their lengths, form separate C₁₁H₁₉O₄N groups, and the shortest contact between those is H–O at 1.65 Å. Between atoms other than H it is O–O at 2.63 Å.", "No moments survive from a start with parallel spins.", "The band gap is indirect, from the zone-boundary point k = (0.5, 0.5, 0.5) to the zone-boundary point k = (0.5, 0, 0). The least direct gap lies at the zone-boundary point k = (0.5, 0.5, 0.5). Here k is in the reciprocal axes of the conventional cell."]}, "run_times": {"relaxation_and_ground_state": ["The learned potential PET-MAD, first guess at the structure, which DFT may not use (35 atoms): 38 s on 4 vCPUs (AMD EPYC).", "r²SCAN+rVV10 single point, 2 runs (35 atoms, 36 k-points, spin-polarised): 12 to 13 s each on 16 vCPUs (AMD EPYC).", "r²SCAN+rVV10 relaxation, 5 runs (35 atoms): from 9 s (36 k-points, 2 steps) to 30 s (36 k-points, 14 steps) on 16 vCPUs (AMD EPYC), summing to 93 s.", "r²SCAN+rVV10 single point with band energies, 3 runs (35 atoms, 36 k-points): from 8 s (bands at 45 k-points) to 18 s (bands at 155 k-points) on 16 vCPUs (AMD EPYC), summing to 35 s.", "Together these used 43 vCPU-minutes."]}}